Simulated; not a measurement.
{"formula": "Tl3YSc2Te6", "space_group": "C2/m", "property": "band gap", "method": {"name": "HSE06, without phonons or spin–orbit coupling, but for the values that name the coupling", "program": "dft", "known_error": "In our tests on 27 semiconductors to which it gave under 1 eV, HSE06 missed the measured gap by 0.2 eV on average."}, "notes": ["HSE06's band edges were sought on its k-mesh, at points where the ground state's bands lie at or near their edges, and where its own levels pointed to a narrower gap. So a place that symmetry doesn't fix is usually taken from those bands, and is only rough.", "The change that spin–orbit coupling makes to the gap is from HSE06 made self-consistent with it.", "In our tests on 16 gaps under 4 eV, HSE06 with the coupling was 0.2 eV narrower than measured on average, and it can be 1 eV narrower in an ionic crystal.", "Coordinates of k are in the reciprocal axes of the conventional cell.", "The remaining notes are on the crystal's structure and ground state.", "The ground state's two gaps alone don't show whether spin–orbit coupling has inverted the bands."], "structure": {"cell": {"a": 7.435, "b": 12.866, "c": 8.428, "beta": 107.08}, "sites": [["Tl", "2a", 0, 0, 0], ["Tl", "4g", 0, 0.3385, 0], ["Y", "2d", 0, 0.5, 0.5], ["Sc", "4h", 0, 0.1674, 0.5], ["Te", "4i", 0.2228, 0, 0.7053], ["Te", "8j", 0.2425, 0.3274, 0.7097]], "relaxed_in": "r²SCAN+rVV10", "starting_structure": "a calculated one from the Alexandria database"}, "values": {"band_gap_eV": 0.69, "gap_type": "indirect", "valence_top_at": "zone-boundary point k = (0, 0, 0.5)", "conduction_bottom_at": "near k = (0.51, 0.49, −0.28)", "least_direct_gap_eV": 1.2, "least_direct_gap_at": "zone-boundary point k = (0, 0, 0.5)", "band_gap_with_spin_orbit_eV": 0.55, "least_direct_gap_with_spin_orbit_eV": 0.94}, "ground_state": {"method": "r²SCAN+rVV10", "program": "dft", "energy_above_hull_meV_per_atom": 5, "band_gap_eV": 0.37, "band_gap_with_spin_orbit_eV": 0.24, "magnetic_order": "none"}, "run_times": {"this_property": ["HSE06 single point with band energies, 3 runs (12 atoms): from 14 s (12 k-points, bands at 5 k-points) to 51 s (45 k-points, bands at 6 k-points) on 16 vCPUs, summing to 81 s.", "HSE06+SOC single point with band energies, 2 runs (12 atoms, 3×3×3 k-mesh): 2.9 min (bands at 3 k-points) and 3.4 min (bands at 5 k-points) on 32 vCPUs (Intel Xeon).", "Together these used 3.7 vCPU-hours."]}}